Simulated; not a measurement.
{"material": "amorphous Ca₀.₉Ta₀.₁O₁.₁₅ on GaN", "family": "amorphous insulators on GaN and silicon carbide", "design": {"channel": "GaN", "host": "Ca", "guest": "Ta", "share": 0.1, "nitrogen": 0}, "what": "one cell of amorphous Ca₀.₉Ta₀.₁O₁.₁₅", "formula": "Ca50Ta6O65", "method": "Quenched from the melt with the learned potential PET-MAD, which also gave the vibrations, and relaxed with its cell in r²SCAN (our DFT code). The gap with vibrations is from one snapshot, so its difference from the gap at rest is noisy. A gap is at Γ. It passes over one filled level for every 20 anions, and up to as many empty ones that are spread over fewer than ten atoms. Our DFT code is version 0.2.0, and VASP is version 6.6.1, in our patched build r10. PET-MAD gives forces in two ways, as the gradient of its energy and by a quicker direct prediction, which needn't agree with it. This cell was quenched with the gradient, and the glasses in the method's own check against measurements with the direct forces. The optical permittivity is from r²SCAN in VASP.", "check_against_measurements": {"summary": "Barriers for holes were compared with 18 photoemission values from three groups, mostly of simple oxides on GaN. A change of insulator within one group's values was 0.63 eV off, against 1.03 eV for predicting no change, but among the metal oxides alone it was hardly better than predicting no change. Barriers for electrons failed the same check (1.6 eV off, no better than no change), and oxynitrides, the interface's own dipole and the other properties are unchecked.", "properties": {"barrier for holes": {"bar": "missed, with an error in a change of 0.63 eV, where 0.5 was allowed and predicting no change gives 1.03", "least_change_taken_as_resolved": "0.65 eV"}}, "failed": {"barrier for electrons": "an error in a change of 1.63 eV, against a bar of 0.50 and 1.60 for predicting no change"}}, "known_limit": "Against 12 measured cases on GaN and SiC, ten of this method's conduction edges were within about 0.8 eV, as often high as low. MgO's was about 3 eV too low, and that of an oxide of Al and Ti 1.5 eV too high. So a change in the barrier for electrons between insulators was no better than predicting none.", "caveats": ["By our own rule, a cell is partly crystallised if its cations' strongest Bragg peak is over half a perfect crystal's. Glassy ones have 0.15 to 0.4 of it, and some lie between.", "The hybrid's gaps of these glasses can miss those of real films by about 2 eV either way. Silica's is 9.9 eV against a measured 8.9 (Afanas'ev and Stesmans, 2000), and MgO's barriers on GaN are 2.3 eV for holes and 0.1 for electrons, against a measured 1.2 and 2.8 (Supardan and colleagues, 2019)."], "quench_ps": 13.8, "partly_crystallised": false, "density_g_cm3": 3.81, "optical_permittivity_zz": 3.458, "gap_ev": {"r2scan": 3.578, "hse06": 4.545, "dielectric_dependent_pbe0": 5.616, "dielectric_dependent_pbe0_with_vibrations": 5.088}, "cations": {"Ca": {"anions_around": 5.54, "median_bond_angstrom": 2.357}, "Ta": {"anions_around": 5.667, "median_bond_angstrom": 1.991}}, "largest_force_left_ev_angstrom": 0.026, "structure_from_learned_potential": {"lattice_angstrom": [[12.169, 0.0, 0.0], [0.0, 12.169, 0.0], [0.0, 0.0, 12.169]], "sites_fractional": [["Ca", 0.1951, 0.6615, 0.2725], ["Ca", 0.8686, 0.4745, 0.1552], ["Ca", 0.233, 0.4838, 0.5055], ["Ca", 0.0788, 0.3035, 0.6325], ["Ca", 0.3826, 0.5054, 0.7343], ["O", 0.2178, 0.4058, 0.6855], ["O", 0.2063, 0.1704, 0.5785], ["O", 0.0986, 0.7503, 0.411], ["Ta", 0.9874, 0.0784, 0.8484], ["Ca", 0.3473, 0.2612, 0.6757], ["O", 0.8196, 0.6872, 0.4916], ["Ca", 0.1131, 0.5513, 0.741], ["O", 0.4698, 0.1252, 0.6313], ["O", 0.9987, 0.4, 0.7864], ["Ca", 0.8653, 0.0389, 0.2911], ["Ca", 0.5957, 0.4048, 0.6102], ["O", 0.067, 0.8356, 0.6148], ["Ca", 0.146, 0.9184, 0.2499], ["O", 0.2233, 0.2537, 0.067], ["Ca", 0.6239, 0.0905, 0.5379], ["O", 0.3918, 0.9169, 0.9365], ["O", 0.3188, 0.5333, 0.3207], ["O", 0.29, 0.8821, 0.6523], ["Ta", 0.0094, 0.3931, 0.3686], ["O", 0.1912, 0.6487, 0.6001], ["O", 0.1195, 0.6769, 0.8789], ["Ca", 0.5457, 0.7526, 0.903], ["O", 0.8114, 0.8669, 0.3298], ["Ca", 0.4587, 0.5837, 0.1888], ["O", 0.4989, 0.3718, 0.7812], ["O", 0.7217, 0.2994, 0.8984], ["Ta", 0.3507, 0.8592, 0.0886], ["Ca", 0.5723, 0.0053, 0.0223], ["O", 0.556, 0.2538, 0.3154], ["O", 0.2179, 0.7891, 0.0213], ["O", 0.5679, 0.7168, 0.3386], ["O", 0.6814, 0.8424, 0.0126], ["O", 0.7271, 0.3419, 0.1746], ["Ca", 0.4297, 0.8442, 0.3459], ["Ca", 0.7028, 0.5831, 0.3478], ["O", 0.7522, 0.4667, 0.7134], ["Ca", 0.7924, 0.6942, 0.0131], ["Ca", 0.0492, 0.1917, 0.1033], ["Ca", 0.9123, 0.7156, 0.2977], ["Ca", 0.2433, 0.0798, 0.945], ["Ca", 0.3909, 0.323, 0.3741], ["Ca", 0.0065, 0.6596, 0.5451], ["Ca", 0.878, 0.5314, 0.8392], ["Ca", 0.4406, 0.0113, 0.7741], ["O", 0.1665, 0.5756, 0.1015], ["O", 0.3662, 0.1686, 0.8491], ["Ta", 0.5592, 0.3471, 0.1779], ["O", 0.051, 0.7558, 0.1781], ["Ca", 0.5907, 0.21, 0.7847], ["O", 0.7413, 0.1253, 0.3929], ["O", 0.7031, 0.4482, 0.4696], ["Ca", 0.1343, 0.1447, 0.3938], ["Ca", 0.919, 0.8835, 0.502], ["O", 0.6977, 0.6253, 0.8778], ["O", 0.7115, 0.2248, 0.639], ["O", 0.5328, 0.5936, 0.62], ["O", 0.3794, 0.6842, 0.8132], ["Ca", 0.5967, 0.0782, 0.2784], ["Ca", 0.9916, 0.8033, 0.794], ["O", 0.108, 0.9761, 0.8258], ["Ca", 0.1509, 0.3496, 0.893], ["Ca", 0.4407, 0.7498, 0.6507], ["O", 0.4065, 0.4114, 0.5363], ["O", 0.0072, 0.3531, 0.2113], ["O", 0.9205, 0.5196, 0.3317], ["Ta", 0.0649, 0.6885, 0.0339], ["Ca", 0.2487, 0.8172, 0.832], ["O", 0.9271, 0.287, 0.44], ["Ca", 0.6639, 0.8201, 0.1999], ["O", 0.7746, 0.6507, 0.1888], ["Ca", 0.6796, 0.8367, 0.4639], ["Ca", 0.8564, 0.1335, 0.547], ["O", 0.1619, 0.3544, 0.3718], ["Ca", 0.3601, 0.0551, 0.4959], ["Ca", 0.3028, 0.6157, 0.9692], ["O", 0.4823, 0.9265, 0.1697], ["O", 0.3178, 0.1524, 0.3473], ["Ca", 0.4048, 0.3194, 0.9627], ["O", 0.5457, 0.2002, 0.0931], ["Ca", 0.6275, 0.4548, 0.8868], ["Ca", 0.2183, 0.4051, 0.1822], ["O", 0.9974, 0.042, 0.4816], ["Ca", 0.1205, 0.0179, 0.6255], ["O", 0.297, 0.452, 0.9032], ["Ca", 0.8312, 0.3008, 0.7594], ["O", 0.2971, 0.8028, 0.2289], ["O", 0.8846, 0.9552, 0.8325], ["O", 0.5629, 0.4715, 0.2816], ["O", 0.5346, 0.9685, 0.4276], ["Ca", 0.7418, 0.2024, 0.0472], ["O", 0.223, 0.9344, 0.4418], ["O", 0.037, 0.4692, 0.5163], ["Ca", 0.8406, 0.9431, 0.0202], ["O", 0.0927, 0.1784, 0.9071], ["O", 0.9362, 0.6425, 0.7133], ["O", 0.3957, 0.3457, 0.1844], ["O", 0.9499, 0.5752, 0.0189], ["Ca", 0.6932, 0.6532, 0.6911], ["O", 0.7298, 0.034, 0.1462], ["O", 0.043, 0.0712, 0.2366], ["O", 0.7667, 0.96, 0.5782], ["Ca", 0.7178, 0.9406, 0.7551], ["O", 0.9072, 0.1145, 0.9838], ["O", 0.6055, 0.0435, 0.85], ["Ca", 0.8448, 0.4984, 0.5588], ["O", 0.9513, 0.7918, 0.9823], ["Ta", 0.2113, 0.7996, 0.5282], ["O", 0.4365, 0.7198, 0.0614], ["Ca", 0.3514, 0.1559, 0.1732], ["O", 0.9626, 0.1533, 0.7145], ["Ca", 0.4663, 0.5749, 0.4457], ["Ca", 0.7309, 0.3042, 0.3665], ["O", 0.2668, 0.9965, 0.113], ["O", 0.3491, 0.737, 0.4788], ["O", 0.536, 0.4462, 0.0529], ["O", 0.593, 0.8128, 0.7247]]}, "structure_after_r2scan": {"lattice_angstrom": [[11.953, 0.22, -0.193], [0.22, 12.179, 0.167], [-0.193, 0.167, 12.374]], "sites_fractional": [["Ca", 0.1986, 0.6396, 0.2843], ["Ca", 0.8542, 0.4683, 0.1491], ["Ca", 0.2358, 0.4997, 0.508], ["Ca", 0.0782, 0.3055, 0.6173], ["Ca", 0.3835, 0.5033, 0.7301], ["O", 0.2189, 0.401, 0.67], ["O", 0.2063, 0.1618, 0.5752], ["O", 0.115, 0.7316, 0.4281], ["Ta", 0.9794, 0.0693, 0.8464], ["Ca", 0.35, 0.2634, 0.6604], ["O", 0.8355, 0.6845, 0.4795], ["Ca", 0.1428, 0.5345, 0.7727], ["O", 0.4761, 0.1215, 0.6307], ["O", 0.01, 0.3947, 0.7851], ["Ca", 0.8619, 0.0417, 0.2924], ["Ca", 0.5998, 0.4009, 0.6173], ["O", 0.0716, 0.8313, 0.6182], ["Ca", 0.1467, 0.9043, 0.237], ["O", 0.2184, 0.2437, 0.0596], ["Ca", 0.6243, 0.1031, 0.525], ["O", 0.389, 0.9189, 0.9443], ["O", 0.3514, 0.5509, 0.355], ["O", 0.2902, 0.8817, 0.6658], ["Ta", 0.0091, 0.3949, 0.3619], ["O", 0.2113, 0.6457, 0.6243], ["O", 0.1196, 0.6773, 0.8855], ["Ca", 0.5554, 0.7463, 0.9139], ["O", 0.8074, 0.8724, 0.3328], ["Ca", 0.4526, 0.6233, 0.2262], ["O", 0.4936, 0.3568, 0.7783], ["O", 0.7227, 0.2955, 0.8854], ["Ta", 0.357, 0.854, 0.0953], ["Ca", 0.563, 0.0039, 0.0202], ["O", 0.54, 0.2675, 0.2941], ["O", 0.2144, 0.7998, 0.0298], ["O", 0.5685, 0.7264, 0.3455], ["O", 0.6821, 0.8422, 0.0156], ["O", 0.7146, 0.3387, 0.1515], ["Ca", 0.4197, 0.8547, 0.3587], ["Ca", 0.7039, 0.5925, 0.3368], ["O", 0.7618, 0.4669, 0.7098], ["Ca", 0.8047, 0.6954, 0.019], ["Ca", 0.0402, 0.183, 0.0992], ["Ca", 0.917, 0.7224, 0.3065], ["Ca", 0.2399, 0.062, 0.9554], ["Ca", 0.3848, 0.3543, 0.3626], ["Ca", 0.0149, 0.6548, 0.5708], ["Ca", 0.8918, 0.5288, 0.843], ["Ca", 0.4234, 0.0163, 0.7718], ["O", 0.1942, 0.5819, 0.1042], ["O", 0.3265, 0.1704, 0.8354], ["Ta", 0.5422, 0.3628, 0.1542], ["O", 0.0568, 0.7429, 0.1878], ["Ca", 0.6021, 0.2038, 0.7727], ["O", 0.7432, 0.1502, 0.3853], ["O", 0.6685, 0.4685, 0.4671], ["Ca", 0.121, 0.1229, 0.3931], ["Ca", 0.9128, 0.8778, 0.5116], ["O", 0.7113, 0.6132, 0.8915], ["O", 0.7184, 0.2308, 0.6316], ["O", 0.537, 0.5849, 0.6522], ["O", 0.3892, 0.6709, 0.8337], ["Ca", 0.5971, 0.0924, 0.2693], ["Ca", 0.99, 0.8024, 0.802], ["O", 0.1025, 0.9655, 0.8274], ["Ca", 0.1672, 0.3034, 0.8662], ["Ca", 0.4422, 0.745, 0.6742], ["O", 0.4126, 0.4087, 0.5403], ["O", 0.004, 0.345, 0.2094], ["O", 0.8673, 0.4693, 0.3356], ["Ta", 0.0784, 0.6881, 0.0396], ["Ca", 0.2521, 0.8047, 0.8454], ["O", 0.9931, 0.2637, 0.4408], ["Ca", 0.664, 0.8296, 0.1981], ["O", 0.7861, 0.6588, 0.192], ["Ca", 0.6742, 0.8455, 0.4573], ["Ca", 0.8614, 0.139, 0.5392], ["O", 0.1532, 0.4478, 0.3347], ["Ca", 0.3569, 0.0713, 0.4893], ["Ca", 0.344, 0.5782, 0.9863], ["O", 0.4866, 0.9241, 0.1719], ["O", 0.2984, 0.1831, 0.3479], ["Ca", 0.4048, 0.3053, 0.9411], ["O", 0.5263, 0.2074, 0.08], ["Ca", 0.6272, 0.4524, 0.874], ["Ca", 0.1905, 0.4022, 0.15], ["O", 0.9923, 0.0285, 0.4816], ["Ca", 0.1231, 0.0133, 0.6352], ["O", 0.2767, 0.4463, 0.8889], ["Ca", 0.8414, 0.3023, 0.7577], ["O", 0.3111, 0.7826, 0.2313], ["O", 0.8742, 0.9518, 0.8306], ["O", 0.5797, 0.4845, 0.2435], ["O", 0.5327, 0.9861, 0.4159], ["Ca", 0.7289, 0.2, 0.0371], ["O", 0.2346, 0.928, 0.4412], ["O", 0.0232, 0.4706, 0.5069], ["Ca", 0.8367, 0.9435, 0.0197], ["O", 0.0822, 0.1571, 0.9204], ["O", 0.9147, 0.6587, 0.7213], ["O", 0.3796, 0.3741, 0.1737], ["O", 0.9645, 0.5725, 0.028], ["Ca", 0.7064, 0.6531, 0.71], ["O", 0.7245, 0.0344, 0.1447], ["O", 0.0364, 0.0574, 0.2312], ["O", 0.7575, 0.9655, 0.5737], ["Ca", 0.7066, 0.9456, 0.7487], ["O", 0.8921, 0.1109, 0.974], ["O", 0.5941, 0.0445, 0.8518], ["Ca", 0.8318, 0.5048, 0.5438], ["O", 0.9581, 0.796, 0.9909], ["Ta", 0.2185, 0.7967, 0.5381], ["O", 0.4492, 0.7206, 0.0675], ["Ca", 0.3452, 0.1673, 0.179], ["O", 0.9667, 0.1493, 0.7124], ["Ca", 0.4885, 0.5791, 0.4745], ["Ca", 0.7076, 0.3308, 0.348], ["O", 0.2722, 0.9941, 0.1283], ["O", 0.3664, 0.7429, 0.5019], ["O", 0.5132, 0.444, 0.0181], ["O", 0.5981, 0.8078, 0.7389]]}, "run_times": ["r²SCAN and HSE06 on the channel's crystal in our DFT code (4 atoms): 11 s on 16 vCPUs (Intel Xeon).", "melt and quench of the insulator on the channel with PET-MAD, 10 runs (298 atoms): 1,281 to 9,546 s each on 16 vCPUs (AMD EPYC).", "r²SCAN relaxation of the stack in our DFT code, 10 runs (388 atoms): 786 to 1,795 s each on 16 vCPUs (Intel Xeon).", "melt, quench and vibrations of the glass with PET-MAD, on its energy's gradient, 6 runs (121 atoms): 3,765 to 4,994 s each on 4 vCPUs (AMD EPYC, Intel Xeon).", "r²SCAN relaxation of the glass in our DFT code, 6 runs (121 atoms): 132 to 537 s each on 16 vCPUs (AMD EPYC).", "levels of the glass in our DFT code, once with HSE06 and twice with dielectric-dependent PBE0, 6 runs (121 atoms): 361 to 793 s each on 16 vCPUs (AMD EPYC)."]}